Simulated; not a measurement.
{"what": "The passage of one H₂ molecule from the gas through monolayer 1H-MoS₂ with two S vacancies, one in each face and as close as they can be.", "series": ["Gases through monolayer 1H-MoS₂ with two S vacancies, one in each face and as close as they can be (the gas changes)", "H₂ through openings in monolayer 1H-MoS₂ (the opening changes)", "H₂ through sheets with two chalcogen vacancies, one in each face and as close as they can be (the sheet changes)"], "method": "Plane-wave PAW DFT in VASP 6.6.1, with Gaussian smearing of 0.01 eV, and a correction of the energy for the cell's dipole. Structures, and every value that names no other method, are from r²SCAN+rVV10 on Γ alone, at its own lattice constant. Structures, paths and vibrations are on quicker settings (450 eV, coarser grids and softer datasets), and the values under energies are single points at 500 eV. At each minimum and top the next lower total moment was tried too. So was the next higher, if the free guest and the empty sheet have that much, if moments were opposed, or if the gap for turning a spin was under 1.2 eV. Where a low-lying state had two or more unpaired electrons on separate atoms, one start with those opposed was tried as well. The values of HSE06+D3(BJ), rev-vdW-DF2, RPBE+D3(0) are single points at those structures, from r²SCAN+rVV10's lowest spin state and any of another total within 0.4 eV, and not their own minima or saddles. D3 is added by the library dftd3, with no three-body term. Each value under energies includes the change that r²SCAN+rVV10 gave on a shifted 2×2 k-mesh. The periodic cell is neutral, with one guest, and the sheet free-standing, with no substrate or field. Spin is collinear, with no spin–orbit coupling. Energies are static, with no zero-point or thermal terms, except where they say so.", "search": "The learned potential PET-MAD-S 1.6 proposed the structures. It relaxed the gas from 36 random places and turns within the sheet, each at a fixed height and within 2.0 Å of the defect's middle, and from ten above it. From 4 of the lowest of those in which the gas and the sheet stayed whole, it pulled the gas out to both sides, which gave 4 whole ways through. r²SCAN+rVV10 followed the lowest from end to end, by our own optimiser: each image was relaxed across the path, with a spring to its proposed place, and the saddles of any highest humps were then converged with no spring. A saddle's order was tested only in the gas's own vibrations. Minima were relaxed in r²SCAN+rVV10 with every atom free and the cell fixed. No way was tried on which the gas comes out in pieces or changes atoms with the sheet, and reactions weren't searched for, so a lower route or minimum may exist.", "lab_check": "This kind missed four of its five marks against measurements, in r²SCAN+rVV10, one of them only for want of two rates. The barriers out of bilayer silica's cage for Ar, Kr and Xe are 1% under, 11% over and 22% over those that we infer from release temperatures on Ru (Zhong et al., Adv. Funct. Mater. 29, 1806583), so their rise from Ar to Xe is 57% too steep. Ten wells on graphene are 19% deeper in all than values scaled from graphite's, and neon's twice as deep. Three wells' heights are within 4%. Of twelve measured limits on rates through perfect sheets, ten are met, and for two we have no rate. We found no measured barrier for a known vacancy, boundary or hole, so those are unchecked.", "known_errors": "The search can miss a lower path or minimum. Eight random cases were searched again, harder and from another seed: seven gave the same within 2 meV, and one a top 16% higher. In cells 1.8 times as large, three cases on graphene and h-BN had tops and wells within 7%. The other functionals are at the main one's lattice constant, so part of their spread is strain. In graphene and h-BN, RPBE gains about 0.8 eV for each Å by which the sheet's bonds lengthen in all, which can be most of a low barrier, and rev-vdW-DF2 a third of that. On the chalcogenides that turns the relaxations' noise into up to 0.01 eV, or all of helium's well. ", "definitions": "Energies count from the free, relaxed gas and the empty sheet, unless they say otherwise. The path runs from above the sheet to below it. A height is that of the gas's centre of mass over the sheet's middle plane, as that lies about the opening. A well is a minimum in which the gas is whole, and none of its atoms lies within 1.2 times their covalent radii's sum of one of the sheet's. A minimum that fails that test counts as bonded, but for a noble gas's. The energy that is simply called the well's is that of the lowest before the path's first hump, or where the faces are alike, of any deeper one after its last, whose mirror image would come first. One within the opening is any between the first and last humps, and can lie outside the sheet. The contacts are the shortest, and the tightest for the atoms' covalent radii, and needn't be whole shells. An element's widening is the mean move, away from the gas and within the sheet's plane, of its atom that is nearest to the gas and any up to 0.3 Å further. A tilt is the angle of the molecule's axis from the upward normal.", "empty_sheet": {"cell": "Mo27S52", "lattice_constant_A": 3.176, "faces_are_alike": true, "widest_straight_channel_radius_to_the_nuclei_A": 1.73, "cell_moment_muB": 0, "gap_between_the_cells_levels_at_Γ_eV": {"r²SCAN+rVV10": 1.19, "HSE06+D3(BJ)": 1.69}, "about": "It was relaxed from the lowest form that an earlier search, in our DFT code, had found from starts near the plain cut. One whose atoms have hopped to other sites could be lower.", "largest_move_as_the_opening_relaxed_A": 0.19}, "free_gas": {"bonds_A": ["H–H 0.742"], "moment_muB": 0}, "outcome": "The gas bonds to the opening on its way, so it may stay there, and block it or react further, instead of passing. On the way one of the gas's own bonds stretches to 2.1 Å, and then forms again. The search met a minimum in which the gas has broken, 0.73 eV under the free gas in r²SCAN+rVV10, which includes any change in the sheet's own form.", "energies": {"top_over_the_free_gas_eV": {"r²SCAN+rVV10": 0.86, "HSE06+D3(BJ)": 0.75, "rev-vdW-DF2": 0.88, "RPBE+D3(0)": 0.89}, "well_over_the_free_gas_eV": {"r²SCAN+rVV10": -0.064, "HSE06+D3(BJ)": -0.107, "rev-vdW-DF2": -0.069, "RPBE+D3(0)": -0.084}, "bonded_minimum_over_the_free_gas_eV": {"r²SCAN+rVV10": -0.73, "HSE06+D3(BJ)": -1.1, "rev-vdW-DF2": -0.61, "RPBE+D3(0)": -0.52}, "top_over_the_well_eV": {"r²SCAN+rVV10": 0.93, "HSE06+D3(BJ)": 0.85, "rev-vdW-DF2": 0.95, "RPBE+D3(0)": 0.97}}, "agreement": {"top_over_the_free_gas": "The 4 functionals span 0.14 eV (16% of r²SCAN+rVV10's value), and agree on the sign.", "well_over_the_free_gas": "The 4 functionals span 0.043 eV (67% of r²SCAN+rVV10's value), and agree on the sign."}, "the_gas's_vibrations_per_cm": {"about": "Harmonic, with the sheet held still, and negative where imaginary. Those under about 100 are within the noise.", "free": [4417], "at_the_top": [429, 524, 595, 992, 3656], "along_the_path": -659}, "what_zero_point_energy_would_add_to_the_top_eV": 0.11, "well_before_the_top": {"height_A": 3.82, "from_the_axis_A": 0.1, "tilt_degrees": 36, "own_bonds_A": ["H–H 0.745"], "closest_contacts_A": ["H to Mo 3.83", "H to Mo 3.90", "H to Mo 3.92", "H to S 3.53", "H to S 3.55", "H to S 3.61"], "bader_charge_e": -0.01, "largest_move_of_a_sheet_atom_A": 0.0, "cell_moment_muB": 0, "gap_between_the_cells_levels_at_Γ_eV": {"r²SCAN+rVV10": 1.19, "HSE06+D3(BJ)": 1.69}}, "bonded_minimum": {"height_A": 0.0, "from_the_axis_A": 0.01, "tilt_degrees": 0, "own_bonds_A": ["H–H 1.998"], "closest_contacts_A": ["H to Mo 1.98", "H to Mo 1.98", "H to Mo 1.98", "H to Mo 1.98", "H to Mo 2.03", "H to Mo 2.03"], "bader_charge_e": -0.8, "largest_move_of_a_sheet_atom_A": 0.17, "cell_moment_muB": 0, "gap_between_the_cells_levels_at_Γ_eV": {"r²SCAN+rVV10": 0.62, "HSE06+D3(BJ)": 1.15}}, "top_of_the_path": {"height_A": -2.05, "from_the_axis_A": 0.67, "tilt_degrees": 58, "own_bonds_A": ["H–H 0.782"], "closest_contacts_A": ["H to Mo 2.14", "H to Mo 2.19"], "bader_charge_e": -0.05, "widening_A": {"Mo": 0.04}, "largest_move_of_a_sheet_atom_A": 0.21, "cell_moment_muB": 0, "gap_between_the_cells_levels_at_Γ_eV": {"r²SCAN+rVV10": 0.58, "HSE06+D3(BJ)": 1.02}, "energy_of_deforming_the_sheet_alone_eV": 0.29}, "path": {"about": "In r²SCAN+rVV10 on the quicker settings and the coarser mesh, with the smearing's entropy. Here energies count from the first image, in which the gas is already near the sheet, at about -0.03 eV from the free gas. The images include the saddles that were climbed. The others are only roughly relaxed, on springs, and can lie a few per cent over those. Of two humps that mirror each other only one was climbed. ", "images_height_A": [4.78, 4.24, 3.71, 3.25, 2.86, 2.32, 1.83, 1.37, 0.93, 0.49, 0.14, -0.16, -0.51, -0.94, -1.37, -2.05, -2.33, -2.86, -3.25, -3.71, -4.24, -4.78], "images_eV": [0.0, -0.02, -0.02, 0.02, 0.19, 0.7, 0.81, 0.37, 0.38, -0.02, -0.58, -0.55, 0.01, 0.38, 0.38, 0.91, 0.69, 0.18, 0.02, -0.03, -0.02, 0.0], "images_tilt_degrees": [64, 64, 64, 55, 50, 47, 61, 59, 39, 21, 6, 6, 22, 40, 59, 58, 45, 45, 57, 63, 63, 63], "saddles": [{"height_A": -2.05, "eV": 0.91}]}, "structures": {"about": "Cartesian positions in Å, from r²SCAN+rVV10, of the guest and then of 24 of the sheet's atoms about its way.", "cell": [[14.29, 8.25, 0.0], [-14.29, 8.25, 0.0], [0.0, 0.0, 17.0]], "empty": ["Mo 3.12 -1.80 0.00", "Mo 1.42 0.82 0.00", "S 3.05 0.02 1.56", "S 3.05 0.02 -1.56", "Mo 4.72 0.92 0.00", "Mo -1.42 0.82 0.00", "Mo -3.15 3.62 0.00", "S -1.54 2.63 1.56", "S -1.54 2.63 -1.56", "Mo 0.00 3.60 0.00", "S 1.54 2.63 1.56", "S 1.54 2.63 -1.56", "Mo 3.15 3.62 0.00", "Mo -1.56 -4.54 0.00", "Mo -3.12 -1.80 0.00", "S -1.51 -2.65 1.56", "S -1.51 -2.65 -1.56", "Mo 1.56 -4.54 0.00", "Mo 0.00 -1.64 0.00", "S 1.51 -2.65 1.56", "S 1.51 -2.65 -1.56", "Mo -4.72 0.92 0.00", "S -3.05 0.02 1.56", "S -3.05 0.02 -1.56"], "well_before_the_top": ["H 0.09 0.08 3.51", "H -0.21 -0.24 4.12", "Mo 3.12 -1.80 0.00", "Mo 1.42 0.82 0.00", "S 3.05 0.02 1.55", "S 3.05 0.02 -1.56", "Mo 4.72 0.92 0.00", "Mo -1.42 0.82 0.00", "Mo -3.15 3.62 0.00", "S -1.54 2.63 1.55", "S -1.54 2.63 -1.55", "Mo 0.00 3.60 0.00", "S 1.54 2.63 1.56", "S 1.54 2.63 -1.55", "Mo 3.15 3.62 0.00", "Mo -1.56 -4.54 0.00", "Mo -3.12 -1.80 0.00", "S -1.51 -2.65 1.55", "S -1.51 -2.65 -1.56", "Mo 1.56 -4.54 0.00", "Mo 0.00 -1.64 0.00", "S 1.51 -2.65 1.55", "S 1.51 -2.65 -1.56", "Mo -4.72 0.92 0.00", "S -3.05 0.02 1.55", "S -3.05 0.02 -1.56"], "bonded_minimum": ["H 0.00 0.00 1.00", "H 0.01 0.00 -1.00", "Mo 3.16 -1.77 0.00", "Mo 1.54 0.88 0.00", "S 3.13 0.03 1.56", "S 3.13 0.03 -1.56", "Mo 4.75 0.93 0.00", "Mo -1.55 0.71 0.00", "Mo -3.14 3.62 0.00", "S -1.53 2.62 1.52", "S -1.53 2.62 -1.52", "Mo 0.04 3.62 0.00", "S 1.59 2.69 1.56", "S 1.59 2.69 -1.56", "Mo 3.18 3.65 0.00", "Mo -1.58 -4.55 0.00", "Mo -3.17 -1.83 0.00", "S -1.59 -2.70 1.59", "S -1.59 -2.70 -1.59", "Mo 1.56 -4.53 0.00", "Mo -0.16 -1.70 0.00", "S 1.50 -2.63 1.52", "S 1.50 -2.63 -1.52", "Mo -4.73 0.90 0.00", "S -3.14 -0.02 1.59", "S -3.14 -0.02 -1.59"], "top_of_the_path": ["H -0.28 0.17 -1.88", "H -0.88 0.48 -2.29", "Mo 3.14 -1.81 0.04", "Mo 1.48 0.78 0.02", "S 3.08 0.02 1.59", "S 3.08 -0.01 -1.54", "Mo 4.72 0.92 0.02", "Mo -1.45 0.84 -0.21", "Mo -3.18 3.65 -0.04", "S -1.54 2.58 1.44", "S -1.60 2.77 -1.64", "Mo 0.00 3.61 -0.05", "S 1.52 2.65 1.55", "S 1.58 2.61 -1.55", "Mo 3.16 3.62 0.01", "Mo -1.56 -4.55 0.01", "Mo -3.12 -1.80 -0.05", "S -1.53 -2.64 1.55", "S -1.47 -2.67 -1.55", "Mo 1.57 -4.55 0.02", "Mo 0.07 -1.67 0.02", "S 1.52 -2.67 1.59", "S 1.55 -2.66 -1.55", "Mo -4.75 0.93 -0.04", "S -3.01 0.04 1.44", "S -3.20 0.00 -1.64"]}, "run_times": ["r²SCAN+rVV10 relaxations of the perfect sheet's unit in VASP, at eight lattice constants (3 atoms): 1,317 s on 8 vCPUs (AMD EPYC).", "r²SCAN+rVV10 relaxation in VASP, with any trials of other spin states, 7 runs (79 to 81 atoms): 935 to 3,519 s each on 32 vCPUs (AMD EPYC, Intel Xeon).", "r²SCAN+rVV10 relaxation in VASP, with any trials of other spin states (2 atoms): 126 s on 8 vCPUs (AMD EPYC).", "a search for resting places and paths, by the learned potential PET-MAD-S 1.6 (81 atoms): 605 s on 8 vCPUs (AMD EPYC).", "r²SCAN+rVV10 relaxation of one image across its path, in VASP, 22 runs (81 atoms): 364 to 2,839 s each on 16 vCPUs (AMD EPYC, Intel Xeon).", "r²SCAN+rVV10 search for a saddle in VASP, with the guest's vibrations and any trials of other spin states there (81 atoms): 3,948 s on 32 vCPUs (Intel Xeon).", "single points in VASP, with any trials of other spin states, by r²SCAN+rVV10, rev-vdW-DF2, RPBE+D3(0), 4 runs (79 to 81 atoms): 4,716 to 7,743 s each on 16 vCPUs (AMD EPYC, Intel Xeon).", "single points in VASP, with any trials of other spin states, by r²SCAN+rVV10, HSE06+D3(BJ), 4 runs (79 to 81 atoms): 3,960 to 8,497 s each on 32 vCPUs (AMD EPYC, Intel Xeon).", "single points in VASP, with any trials of other spin states, by r²SCAN+rVV10 (79 atoms): 2,063 s on 16 vCPUs (AMD EPYC).", "the guest's vibrations by finite differences, in r²SCAN+rVV10, in VASP (2 atoms): 444 s on 8 vCPUs (Intel Xeon).", "single points in VASP, with any trials of other spin states, by r²SCAN+rVV10, rev-vdW-DF2, RPBE+D3(0) (2 atoms): 222 s on 8 vCPUs (AMD EPYC).", "single points in VASP, with any trials of other spin states, by r²SCAN+rVV10, HSE06+D3(BJ) (2 atoms): 171 s on 8 vCPUs (AMD EPYC).", "single points in VASP, with any trials of other spin states, by r²SCAN+rVV10 (2 atoms): 59 s on 8 vCPUs (Intel Xeon)."]}